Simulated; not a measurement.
{"formula": "Cs2(N3)I", "space_group": "P4/mbm", "property": "band gap under pressure", "method": {"name": "r²SCAN+rVV10, from cells of slightly less and more volume with the shape and atoms relaxed, at 0 K", "program": "dft", "known_error": "In our tests of r²SCAN on nine mostly stiff crystals without moments, the gap's dE/d ln V was on average 1.0 eV from the measured one and its dE/dP 7 meV per GPa, though a soft crystal's error per GPa can be many times that."}, "notes": ["The slopes leave out spin–orbit coupling, which can change them.", "The remaining notes are on the crystal's structure and ground state.", "r²SCAN makes azides too stable beside N₂. So an azide can seem stable though the real one would release energy by giving off N₂.", "The gap in r²SCAN+rVV10 is typically 20 to 30% too narrow, by our tests.", "With spin–orbit coupling a gap in r²SCAN+rVV10 is usually too narrow, so it needn't be nearer the real one than the gap without."], "values": {"gap_slope_with_pressure_meV_per_GPa": -75.7, "gap_slope_with_log_volume_eV": 1.32, "least_direct_gap_slope_with_log_volume_eV": 1.31, "hydrostatic_bulk_modulus_GPa": 17.4}, "structure": {"cell": {"a": 6.471, "c": 8.374}, "sites": [["Cs", "4e", 0, 0, 0.2606], ["N", "2c", 0, 0.5, 0.5], ["N", "4h", 0.1287, 0.6287, 0.5], ["I", "2d", 0, 0.5, 0]], "relaxed_in": "r²SCAN+rVV10", "starting_structure": "a calculated one from the Alexandria database"}, "ground_state": {"method": "r²SCAN+rVV10", "program": "dft", "energy_above_hull_meV_per_atom": 0, "band_gap_eV": 4.53, "band_gap_with_spin_orbit_eV": 4.4, "magnetic_order": "none"}, "notes_on_the_results": {"notes": ["With 2% less and more volume (steps of 0.02 in ln V), and the shape and atoms relaxed, the pressure changes by +0.37 and −0.33 GPa, which is a bulk modulus of 17.4 GPa. Each 1% of volume changes a by 0.30% and c by 0.40%.", "The r²SCAN+rVV10 gap changes by −27 meV when squeezed and by +26 meV when stretched, so dE/d ln V is 1.32 eV and dE/dP is −75.7 meV per GPa.", "The gap stays direct, so the least direct gap has nearly the same slope."]}, "run_times": {"this_property": ["r²SCAN+rVV10 relaxation in a fixed cell, 5 runs (12 atoms, 96 k-points): from 4 s (1 step) to 15 s (4 steps) on 16 vCPUs, summing to 43 s.", "r²SCAN+rVV10 single point with band energies, 3 runs (12 atoms, 36 k-points): from 6 s (bands at 17 k-points) to 6 s (bands at 16 k-points) on 4 vCPUs (AMD EPYC), summing to 18 s.", "Together these used 13 vCPU-minutes."]}}